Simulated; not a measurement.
{"formula": "NaAsBr4", "space_group": "C2/c", "property": "effective masses", "method": {"name": "r²SCAN+rVV10 without spin–orbit coupling or phonons, as the bare bands' conductivity masses, averaged over each edge's carriers at 300 K", "program": "The DFT code and BoltzTraP2 26.3.1", "known_error": "In our tests against HSE06 with spin–orbit coupling, r²SCAN's mean masses were 8% off for the electrons of 12 semiconductors and 13% off for the holes of nine, which were mostly too light."}, "notes": ["A carrier's mass is the harmonic mean over directions.", "The distance to the next band is the least at one k-point, among the states within 0.1 eV of the edge.", "Coordinates of k are in the reciprocal axes of the conventional cell.", "The remaining notes are on the crystal's structure and ground state.", "The gap of a halide in r²SCAN+rVV10 is typically 25 to 35% too narrow, by our tests."], "values": {"electron_mass_mₑ": 1.4, "electron_masses_by_direction_mₑ": {"normal to the ab plane": 0.65, "along b": 3.1, "along a": 3.6}, "electron_mass_within_layers_mₑ": 1.1, "electron_density_of_states_mass_mₑ": 2.7, "effective_density_of_conduction_states_at_300_K_per_cm3": 1.1e+20, "conduction_bottom_at": "near k = (0.22, 1, 0.11)", "distance_to_the_next_conduction_band_eV": 0.28, "hole_mass_mₑ": 1.8, "hole_masses_by_direction_mₑ": {"along b": 1.1, "at 14° from c": 1.7, "at 14° from the normal to the bc plane": 5.6}, "hole_mass_within_layers_mₑ": 2.6, "hole_density_of_states_mass_mₑ": 2.1, "effective_density_of_valence_states_at_300_K_per_cm3": 7.9e+19, "valence_top_at": "zone-boundary point k = (0, 1, 0)", "distance_to_the_next_valence_band_eV": 0.08}, "structure": {"cell": {"a": 8.19, "b": 15.457, "c": 6.804, "beta": 124.68}, "sites": [["Na", "4e", 0, 0.0786, 0.25], ["As", "4e", 0, 0.5844, 0.25], ["Br", "8f", 0.2017, 0.309, 0.7223], ["Br", "8f", 0.2461, 0.4385, 0.2247]], "relaxed_in": "r²SCAN+rVV10", "starting_structure": "a calculated one from the Alexandria database"}, "ground_state": {"method": "r²SCAN+rVV10", "program": "dft", "energy_above_hull_meV_per_atom": 37, "magnetic_order": "none"}, "run_times": {"this_property": ["r²SCAN+rVV10 single point with band energies, 5 runs (12 atoms, 36 k-points): from 4 s (bands at 54 k-points) to 29 s (bands at 320 k-points) on 16 vCPUs, summing to 73 s.", "r²SCAN+rVV10 single point with band energies (12 atoms, 36 k-points, bands at 1 k-point): 22 s on 4 vCPUs (Intel Xeon).", "BoltzTraP2, band interpolation and Boltzmann transport (12 atoms, 6 bands, 574 irreducible k-points): 6 s on 4 vCPUs (AMD EPYC).", "Together these used 21 vCPU-minutes."]}}